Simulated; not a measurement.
{"formula": "InSe", "space_group": "R3m", "property": "relaxed structure and ground state", "method": {"name": "revPBE+D3", "program": "dft", "in_general": "The crystal is relaxed with density functional theory in a plane-wave PAW code, using revPBE+D3, with spin. That is revPBE, a GGA functional, with the D3(BJ) correction for dispersion forces. DFT starts from a learned potential's guess (PET-MAD or PET-OMat) where that lies near the starting structure, and from the starting structure too where the guess goes far. A few collinear magnetic orders are tried wherever a moment survives, and the relaxation keeps the starting symmetry unless such an order lowers it. All this is at 0 K, for perfectly ordered crystals, without zero-point energy, spin–orbit coupling or a Hubbard U."}, "structure": {"cell": {"a": 4.022, "c": 24.565}, "sites": [["In", "3a", 0, 0, 0], ["In", "3a", 0, 0, 0.1134], ["Se", "3a", 0, 0, 0.2808], ["Se", "3a", 0, 0, 0.4995]], "relaxed_in": "revPBE+D3", "starting_structure": "a calculated one from the Materials Project", "before_relaxation": {"space_group": "R3m", "cell": {"a": 4.047, "c": 25.826}, "sites": [["In", "3a", 0, 0, 0], ["In", "3a", 0, 0, 0.1085], ["Se", "3a", 0, 0, 0.2845], ["Se", "3a", 0, 0, 0.4906]]}}, "values": {"volume_Å3_per_atom": 28.68, "density_g_per_cm3": 5.61, "formation_energy_eV_per_atom": -0.462, "band_gap_eV": 0.38, "least_direct_gap_eV": 0.38, "magnetic_order": "none"}, "notes_on_the_results": {"notes": ["Relaxed InSe: space group R3m, 4 atoms in the primitive cell, 28.68 Å³ per atom, 5.61 g/cm³", "Neighbours: In1 has 3 Se at 2.66 Å and 1 In at 2.79 Å [InSe₃, with angles of 98°]. In2 has 3 Se at 2.66 Å and 1 In at 2.79 Å [InSe₃, with angles of 98°]. Se1 has 3 In at 2.66 Å. Se2 has 3 In at 2.66 Å.", "The strongest bonds, judged by their lengths, form layers, and the shortest contact between those is Se–Se at 3.65 Å.", "Formation energy: −0.462 eV per atom, from fcc In (space group Fm-3m, not its usual form) and trigonal Se (space group P3_121).", "Magnetism: no moments survive from a start with parallel spins.", "Band gap (revPBE+D3): 0.38 eV, direct, at the zone-boundary point k = (0, 0, 1.5). Here k is in the reciprocal axes of the conventional cell."]}, "run_times": {"this_calculation": ["revPBE+D3 single point (4 atoms, 100 k-points, spin-polarised): 4 s on 4 vCPUs (AMD EPYC).", "revPBE+D3 relaxation, 2 runs (4 atoms): 5 s (100 k-points, 7 steps) and 10 s (392 k-points, 4 steps) on 4 vCPUs (AMD EPYC).", "revPBE+D3 single point with band energies, 3 runs (4 atoms, 242 k-points): from 4 s (bands at 27 k-points) to 10 s (bands at 150 k-points) on 4 vCPUs (AMD EPYC), summing to 18 s.", "s-dftd3, D3 dispersion energies at several volumes (4 atoms): 1 s on 4 vCPUs (AMD EPYC).", "Together these used 2.5 vCPU-minutes."]}}